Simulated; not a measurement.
{"formula": "C16H16", "space_group": "P-4n2", "property": "relaxed structure and formation energy", "method": {"name": "r²SCAN+rVV10", "program": "dft", "known_error": "On molecular and organic crystals with hydrogen in our tests, none with a Hubbard U, it put 14 formation energies 0.1 eV per atom below their measured enthalpies, and made volumes 5% too small, on average. Its competing phases and elements may have used any of our builds. Put on one zero, their energies agreed within 0.13 meV per atom in nine of ten, but about one magnetic run in fifty ended in another state."}, "notes": ["A learned potential took the relaxation's first steps, and DFT finished it. No distortion of lower symmetry was looked for, except any that an order of spins or orbitals brings, so the crystal may be unstable against one.", "The hull is built from a list of measured and predicted phases of these elements, in the same method. Most of those were relaxed by a learned potential and then loosely by DFT, which in a few left the potential's cell as it was.", "The formation energy leaves out zero-point energy, which matters with so much hydrogen.", "The cohesive energy is relative to free atoms, and not to free molecules.", "An organic compound can lie far above the hull and still keep, since its bonds change only over high barriers.", "The groups are judged by their atoms' distances, and leave out bonds to metals.", "A label such as C1 counts that element's sites, in the structure's order.", "The formation energy is relative to graphite and H₂ molecules.", "In a crystal of molecules, the gap in r²SCAN+rVV10 was typically 35 to 45% narrower than by G₀W₀ in our tests."], "structure": {"cell": {"a": 7.583, "c": 9.091}, "sites": [["C", "8i", 0.03, 0.2422, 0.1799], ["C", "8i", 0.0366, 0.247, 0.3326], ["C", "8i", 0.0606, 0.414, 0.9444], ["C", "8i", 0.124, 0.3643, 0.0954], ["H", "8i", 0.0167, 0.6941, 0.8982], ["H", "8i", 0.0602, 0.3292, 0.63], ["H", "8i", 0.053, 0.8352, 0.3958], ["H", "8i", 0.0647, 0.8437, 0.1261]], "relaxed_in": "r²SCAN+rVV10", "before_relaxation": {"source": "a measured one from the Crystallography Open Database", "space_group": "P-4n2", "cell": {"a": 7.676, "c": 9.197}, "sites": [["C", "8i", 0.0301, 0.2451, 0.1792], ["C", "8i", 0.0354, 0.2491, 0.3308], ["C", "8i", 0.0622, 0.4169, 0.9465], ["C", "8i", 0.1235, 0.367, 0.0968], ["H", "8i", 0.0152, 0.6881, 0.901], ["H", "8i", 0.0529, 0.3312, 0.6267], ["H", "8i", 0.0554, 0.8289, 0.3917], ["H", "8i", 0.0587, 0.8397, 0.1228]]}}, "values": {"formation_energy_eV_per_atom": -0.006, "energy_above_hull_meV_per_atom": 155, "cohesive_energy_eV_per_atom": 5.03, "band_gap_eV": 3.46, "gap_is_direct": false, "least_direct_gap_eV": 3.48, "density_g_per_cm3": 1.32, "volume_Å3_per_atom": 8.17, "magnetic_order": "none", "covalent_groups_of_non_metals_per_formula_unit": {"C16H16": 1}, "dimensions_of_bonding": 0, "is_polar": false, "nearest_neighbours_Å": {"C–H": 1.09, "C–C": 1.39}, "neighbours": {"C1 and C2": "1 H at 1.09 Å and 2 C at 1.39 to 1.40 Å (C–C–C 120 to 121°)", "C3": "2 H at 1.09 Å (108° apart) and 2 C at 1.50 and 1.60 Å (C–C–C 113°)", "C4": "3 C (2 at 1.40 and 1 at 1.50 Å)", "H1, H2, H3 and H4": "1 C at 1.09 Å"}, "lowest_mixture_of_other_formulas": [{"formula": "CH4", "space_group": "I-43m", "share_of_atoms": 0.625, "formation_energy_eV_per_atom": -0.258, "structure_is_from": "the Materials Project"}, {"formula": "C", "share_of_atoms": 0.375}], "energy_above_that_mixture_meV_per_atom": 155}, "measured": ["Measured at 35 K: a = 7.676 Å and c = 9.197 Å (Wolf et al., Acta Crystallographica B, 2015; COD 2106000). The relaxed volume is 3.5% smaller. In the measured cell, the relaxed fractional coordinates put every atom within 0.07 Å of its measured place.", "Measured: volume 8.43 Å³/atom (35 K, diffraction).", "Measured: volume 8.45 Å³/atom (15 K, diffraction)."], "notes_on_the_results": {"notes": ["The strongest bonds, judged by their lengths, form separate C₁₆H₁₆ groups, and the shortest contact between those is H–H at 2.25 Å. Between atoms other than H it is C–C at 3.55 Å.", "Another structure of this formula, one from the Materials Project in space group P-3m1, whose strongest bonds, judged by their lengths, form layers, lies 116 meV per atom below the crystal. That structure has a formation energy of −0.122 eV per atom and 6.4 Å³ per atom, and is listed with 4 atoms in its primitive cell. On its own mesh of k-points, that structure's gap is 3.8 eV in r²SCAN+rVV10.", "No moments survive from a start with parallel spins.", "The band gap is indirect, from X to A. The least direct gap lies at A."]}, "run_times": {"relaxation_and_ground_state": ["The learned potential PET-MAD, first guess at the structure, which DFT may not use (64 atoms): 24 s on 4 vCPUs (AMD EPYC).", "r²SCAN+rVV10 single point (64 atoms, 3×3×3 k-mesh, spin-polarised): 16 s on 16 vCPUs (Intel Xeon).", "r²SCAN+rVV10 relaxation, 2 runs (64 atoms): 19 s (72 k-points, 2 steps) and 25 s (3×3×3 k-mesh, 10 steps) on 16 vCPUs (Intel Xeon).", "r²SCAN+rVV10 single point with band energies, 3 runs (64 atoms, 3×3×3 k-mesh): from 10 s (bands at 6 k-points) to 18 s (bands at 18 k-points) on 16 vCPUs (Intel Xeon), summing to 44 s.", "Together these used 29 vCPU-minutes."]}}